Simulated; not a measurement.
{"formula": "Fe2Pd8Bi", "space_group": "C2/m", "property": "magnetocrystalline anisotropy and orbital moments", "method": {"name": "r²SCAN with spin–orbit coupling, in the projected form, by second variation, summed by tetrahedra", "program": "dft", "known_error": "On 20 ferromagnetic metals in our tests, given their measured structures and orders, it had the measured easy direction for 16 and the anisotropy constant within a factor of two for 10, but another order can reverse its sign. r²SCAN has no unique form for spins that can tilt. On 60 random magnets with small cells, in the DFT code but with smearing, older PAW data and coarser k-meshes, the spin–orbit part in its multicollinear form, which we trust less, differed from the projected form's by a median of 21%, and had the other sign for 6. In the projected form, second variation came within 10% of self-consistent runs for 56 of the 58 of those that had both."}, "notes": ["The anisotropy field is 2K/M, the magnetic hardness is √(K/μ₀M²), and the bound on the energy product is for a coercivity as large as that field.", "With so heavy an element, second variation can be a third off a self-consistent result.", "The anisotropy is for 0 K, and includes the dipolar energy. We haven't tested the orbital moments against measurements.", "An element's sites are numbered as they come in the structure.", "The remaining notes are on the crystal's structure and ground state.", "r²SCAN puts the magnetic metals Cr, Fe and Co too low in energy beside many of their compounds, so one that has been made can seem unstable, most of all where that element is among its competing phases.", "r²SCAN can give a metal moments that are too large, or that the real one lacks, and can choose the wrong order."], "structure": {"cell": {"a": 13.991, "b": 4.032, "c": 6.29, "beta": 106.64}, "sites": [["Fe", "4i", 0.2786, 0, 0.347], ["Pd", "4i", 0.1027, 0, 0.4729], ["Pd", "4i", 0.1831, 0, 0.924], ["Pd", "4i", 0.3437, 0, 0.7735], ["Pd", "4i", 0.4543, 0, 0.274], ["Bi", "2a", 0, 0, 0]], "relaxed_in": "r²SCAN", "starting_structure": "a calculated one from the Alexandria database"}, "values": {"anisotropy_constant_MJ_per_m3": 0.4, "anisotropy_energy_meV_per_magnetic_atom": 0.21, "easy_axis": "b", "hard_axis": "[0.63 0 1]", "direction_is_clear_of_the_k_point_error": true, "anisotropy_field_T": 1.8, "magnetic_hardness_parameter": 1.24, "bound_on_the_energy_product_kJ_per_m3": 65, "spin_magnetisation_T": 0.57, "orbital_moments_μB": {"spins along b": {"Fe": 0.049, "Pd1": 0.026, "Pd2": 0.023, "Pd3": 0.032, "Pd4": 0.017}, "spins along [1 0 −4]": {"Fe": 0.053, "Pd1": 0.023, "Pd2": 0.022, "Pd3": 0.032, "Pd4": 0.011}}}, "ground_state": {"method": "r²SCAN", "program": "dft", "energy_above_hull_meV_per_atom": 20, "magnetic_order": "ferromagnetic"}, "notes_on_the_results": {"notes": ["Spin–orbit coupling is added to the collinear state by second variation. In r²SCAN the spin moments within atomic spheres are Fe 3.51, Pd1 0.22, Pd2 0.18, Pd3 0.26, Pd4 0.12 μB.", "The easiest direction is b. Spins along [1 0 −4] cost 0.212 meV per magnetic atom more, and along [0.63 0 1], the hardest, 0.410. The barrier between the first two is K = 0.399 MJ/m³, to within about 0.094 from the k-points and how they are summed.", "In meV per magnetic atom, the energy along [1 0 −4] less that along b is made of +0.099 from spin–orbit coupling in second variation with smearing, +0.099 from removing the smearing and +0.013 from the dipolar fields between the atoms (without a sample's shape). Half the change in each element's spin–orbit energy is Fe −0.031, Pd +0.172, Bi −0.061. That splits what two elements cause together equally between them, and would add up to the first part if second order were exact. The shares leave out what removing the smearing adds, so they are at best a rough guide to which element causes the anisotropy.", "Orbital moments are means over a site's atoms, projected on orthogonalised (Löwdin) atomic orbitals, in second variation, and positive where parallel to the atom's spin.", "The dipolar part is summed over the spin density of the run without spin–orbit coupling. It leaves out each atom's field on itself, taking an atom to be all the points that lie nearest to it.", "In its projected form, r²SCAN sees the spin density only along the direction that is being tested, so a tilt of the spins away from that direction has no exchange field.", "The finest k-mesh has 6,561 points. The directions' energies are summed on it by tetrahedra, which have no smearing but converge more slowly with the k-mesh. The density, the spin and orbital moments and the elements' shares have a Gaussian smearing of 0.1 eV. The PAW data and the cutoff, of 561 eV, are the defaults of the DFT code."]}, "run_times": {"this_property": ["r²SCAN single point (11 atoms, 243 k-points, spin-polarised): 2.1 min on 8 vCPUs (Intel Xeon).", "NumPy and SciPy, dipolar sum over the spin density: 10 s on 8 vCPUs (Intel Xeon).", "r²SCAN single point with force-theorem magnetic anisotropy, continued from the converged state, 2 runs (11 atoms, 243 k-points, spin-polarised): 13 min (1,944-point k-mesh for the non-self-consistent bands) and 30 min (6,561-point k-mesh for the non-self-consistent bands) on 8 vCPUs (Intel Xeon).", "Together these used 6.1 vCPU-hours."]}}